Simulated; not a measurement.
{"formula": "Sc2ZrFe", "space_group": "Imm2", "property": "plasma frequency and Fermi velocity", "method": {"name": "r²SCAN", "program": "The DFT code and BoltzTraP2 26.3.1", "known_error": "In our tests on 28 metals, its plasma frequencies missed the measured ones by 13% in the median and were mostly too high, most of all in the magnets Fe and FeSn, at 1.7 and 2.6 times the measured."}, "notes": ["BoltzTraP2 interpolated the bands from 225 irreducible k-points. The sums over the Fermi surface are at 300 K, without spin–orbit coupling. The plasma frequency is Drude's, unscreened. All electrons are taken to have one mean free path λ, which isn't calculated. Correlations that make electrons heavier are left out.", "These are the figures of the magnetic order that is given, and can change much with that order.", "The remaining notes are on the crystal's structure and ground state.", "r²SCAN puts the magnetic metals Cr, Fe and Co too low in energy beside many of their compounds, so one that has been made can seem unstable, most of all where that element is among its competing phases.", "r²SCAN can give a metal moments that are too large, or that the real one lacks, and can choose the wrong order."], "values": {"plasma_frequency_eV": 3.23, "rms_fermi_velocity_1e5_m_per_s": 2.89, "resistivity_times_mean_free_path_1e-16_ohm_m2": 14.3, "lowest_plasma_frequency_eV": 2.05, "highest_plasma_frequency_eV": 3.78, "resistivity_times_mean_free_path_along_best_axis_1e-16_ohm_m2": 10.0, "resistivity_times_mean_free_path_along_worst_axis_1e-16_ohm_m2": 35.5}, "structure": {"cell": {"a": 3.331, "b": 4.915, "c": 9.756}, "sites": [["Sc", "2a", 0, 0, 0], ["Sc", "2b", 0, 0.5, 0.2033], ["Zr", "2a", 0, 0, 0.4053], ["Fe", "2b", 0, 0.5, 0.7099]], "relaxed_in": "r²SCAN", "starting_structure": "a calculated one from the Alexandria database"}, "ground_state": {"method": "r²SCAN", "program": "dft", "energy_above_hull_meV_per_atom": 123, "magnetic_order": "antiferromagnetic"}, "notes_on_the_results": {"notes": ["The plasma frequency is 3.78 eV along b, 3.59 along a and 2.05 along c, with a root mean square of 3.23. On their own k-mesh, these sums have 0.95 states per eV and atom at the Fermi level.", "The resistivity times λ is 10.0 × 10⁻¹⁶ Ω m² along b, 12.2 along a and 35.5 along c, with a harmonic mean of 14.3.", "The remaining notes are on the crystal's structure and ground state.", "Another structure of this formula, one from Alexandria in space group Cmcm, lies 27 meV per atom below the crystal."]}, "run_times": {"this_property": ["r²SCAN single point with band energies, 3 runs (8 atoms, 1,440 k-points, spin-polarised): from 56 s (bands at 92 k-points) to 90 s (bands at 225 k-points) on 16 vCPUs (Intel Xeon), summing to 3.7 min.", "BoltzTraP2, band interpolation and Boltzmann transport, 2 runs (8 atoms, 16 bands): 4 s (92 irreducible k-points) and 4 s (225 irreducible k-points) on 4 vCPUs (AMD EPYC).", "Together these used 60 vCPU-minutes."]}}